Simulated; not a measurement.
{"subject": "Diffusion of one Ta adatom on fcc Co(111)", "series": ["Adatoms on fcc Co(111), in which the adatom changes", "Ta adatoms on metals' close-packed faces, in which the substrate's metal changes"], "substrate": "The cell has Co₆₄ and one adatom, in 10.06 × 10.06 Å at 60°, and is 21.9 Å high. It was cut from the fcc crystal (a = 3.557 Å in RPBE), with close-packed rows along x, and its lowest 32 atoms are held. In RPBE the slab's moments of over 0.3 μB are all parallel. The clean slab was relaxed in each semilocal method, also from one random shake, which found nothing lower by over 0.02 eV. No other reconstruction was tried, whatever the real face does.", "method": {"RPBE": "Plane-wave PAW in the DFT code, with a cutoff of 420 eV (the middle of a smooth one), 3 × 3 k-points centred on Γ, Gaussian smearing of 0.15 eV extrapolated to zero, and a dipole correction. Spin is collinear, with a free moment. Each site and saddle is converged to 0.03 eV/Å on DFT's own forces, and each saddle's DFT curvature along its path is negative or nearly zero, unless a doubt says otherwise. Forces had an SCF tolerance of 1e-6 eV an atom, which is looser than the default. Each energy had the default, and the program's search for lower electronic states. In a magnetic slab that search keeps the order of the slab's moments.", "r²SCAN+rVV10": "Converged in the same way at its own lattice constant (-1.5%), with a cutoff of 510 eV. Its points began at RPBE's, and it had no search of its own for other sites or paths.", "search": "The learned potential PET-OMat-S v1.0.0, corrected to this case's 10 RPBE points, proposed the structures. From 6 unlike places it found 2 sites and traced 2 paths between sites, and 4 exchanges with one surface atom, of which DFT followed the lowest if it came within about 0.6 eV of the hops. Every energy here is DFT's, but which sites a saddle joins, and the stability of each point in other directions, rest on that corrected potential. An exchange that DFT didn't follow can still end far below the adatom's lowest site.", "left_out": "The energies have no zero-point or thermal part, and no spin–orbit coupling. The cell is neutral, and the surface has no defects but those named."}, "known_errors": ["Against 87 measured barriers on flat faces, mostly of metals, r²SCAN+rVV10's median error is 26% (0.08 eV), more often too high than too low, which misses our mark of 20%. Between cases that share an adatom or a substrate and differ by over 0.1 eV, it has the right order in 169 of 186 pairs, with a mean error of 47% of the mean difference. The measurements have errors too, and those of different laboratories sometimes differ severalfold. On the 67 that all three have, the median errors are 25% in r²SCAN+rVV10, 26% in PBEsol and 19% in RPBE.", "Against 26 measured adsorption energies of metal atoms, nearly all on metals, r²SCAN+rVV10's median error is 26% (0.53 eV; always guessing the measured median gives 15%), and it binds too strongly in 21. That misses our mark of 10%.", "A harder search from other starts, begun on another potential, was made for 24 random cases of this sort. It changed none of 31 barriers by over 0.03 eV, and 2 more had a value in only one of the searches. Rearranged structures are only met by chance, and it met one over 0.1 eV below the usual search's lowest in 1 of those cases. In one its lowest site was 1.6 eV (20%) higher.", "In 15 random cases on flat metals, two more layers with a finer k-mesh and more vacuum changed barriers by a mean of 0.01 eV (2% of their mean size) and at most 0.03 eV, and adsorption energies by a mean of 0.04 eV (1% or less of their mean size) and at most 0.14 eV. In 1 case the larger cell gave no barrier. In one more the two cells' lowest sites were unlike structures, 2.8 eV apart.", "In 11 random cases on flat metals, a wider cell changed barriers by a mean of 0.01 eV (3% of their mean size) and at most 0.07 eV, and adsorption energies by a mean of 0.04 eV (1% of their mean size) and at most 0.11 eV. In one more the two cells' lowest sites were unlike structures, 1.1 eV apart."], "meanings": "An adsorption energy is from the clean slab and the free atom, and is negative where the atom binds. A barrier for hopping is the highest saddle on the lowest route that was found from the adatom's lowest site to a copy of it, less that site's energy. A structure counts as rearranged, and not as a site, if an atom of the slab has left its place, or if the adatom lies over 2 Å below where it would touch the slab from above (by covalent radii).", "energies_eV": {"barrier for hopping, in the easiest direction": {"RPBE": 0.284, "r²SCAN+rVV10": 0.207}, "adsorption energy": {"RPBE": -6.119, "r²SCAN+rVV10": -6.797}}, "rates_per_second": {"about": "At 25, 100, 250 and 400 °C, for crossing one copy of that saddle from the site that its barrier counts from, by transition-state theory with no tunnelling or recrossing. Every method takes RPBE's prefactors, which treat the adatom alone, on a held slab, as a quantum harmonic oscillator. The prefactors haven't been checked against measurements, and an error of 0.1 eV in a barrier changes a rate 49-fold at 25 °C and 5.6-fold at 400 °C.", "hopping, in the easiest direction": {"prefactor": "2.1e12, 2.1e12, 2.1e12, 2.1e12 (from vibrations of 2.2, 2.2 and 5.1 THz at the site, and 2.5 and 5.0 THz across the saddle)", "RPBE": "3.3e7, 3.1e8, 3.8e9, 1.6e10", "r²SCAN+rVV10": "6.7e8, 3.4e9, 2.1e10, 5.9e10"}}, "routes_in_RPBE": {"barrier for hopping, in the easiest direction": "Routes of this height span the whole plane. On the corrected potential one of them has 2 moves, of 1.4 and 1.5 Å, and advances by (2.5, 0.0) Å."}, "sites_and_saddles_in_RPBE": {"lowest site": {"place": "an hcp hollow (above an atom of the second layer)", "nearest_neighbours_A": "3 Co at 2.27", "height_over_the_clean_slab's_outermost_atom_A": 1.69, "most_displaced_atom_of_the_slab": "Co, by 0.09 Å", "adatom's_Bader_charge_e": 0.7, "adatom's_Hirshfeld_moment_muB_along_the_top_layer's": -0.79, "change_in_the_work_function_eV": -0.94, "atoms_around_the_adatom_A": "Ta 0.00 0.00 0.00; Co 1.33 0.77 -1.67; Co -1.33 0.77 -1.67; Co 0.00 -1.54 -1.67; Co 0.00 2.88 -1.64; Co 2.49 -1.44 -1.64; Co -2.50 -1.44 -1.64; Co 0.00 0.00 -3.67"}, "saddle of the hop": {"energy_over_the_lowest_site_eV": 0.284, "place": "0.4 Å from a bridge", "nearest_neighbours_A": "2 Co at 2.24, 1 Co at 2.43", "height_over_the_clean_slab's_outermost_atom_A": 1.72, "most_displaced_atom_of_the_slab": "Co, by 0.11 Å", "adatom's_Bader_charge_e": 0.68, "adatom's_Hirshfeld_moment_muB_along_the_top_layer's": -0.83, "change_in_the_work_function_eV": -0.95, "adatom's_rough_share_of_the_motion_along_the_path": 0.82, "atoms_around_the_adatom_A": "Ta 0.00 0.00 0.00; Co 0.37 1.37 -1.73; Co -1.00 -1.00 -1.73; Co 1.57 -0.91 -1.62; Co -2.16 1.24 -1.64; Co 2.84 1.26 -1.68; Co 0.32 -3.09 -1.68; Co -0.95 0.55 -3.70; Co -0.94 3.45 -1.71; Co -3.46 -0.91 -1.71; Co 1.59 0.54 -3.70; Co 0.33 -1.65 -3.70; Co 1.58 3.45 -1.72; Co -2.20 -3.10 -1.72"}, "other site 1": {"energy_over_the_lowest_site_eV": 0.269, "place": "an fcc hollow (above no atom of the second layer)", "nearest_neighbours_A": "3 Co at 2.28", "height_over_the_clean_slab's_outermost_atom_A": 1.73, "most_displaced_atom_of_the_slab": "Co, by 0.07 Å", "adatom's_Bader_charge_e": 0.69, "adatom's_Hirshfeld_moment_muB_along_the_top_layer's": -0.81, "change_in_the_work_function_eV": -0.96, "atoms_around_the_adatom_A": "Ta 0.00 0.00 0.00; Co 1.31 -0.75 -1.70; Co -1.32 -0.75 -1.70; Co 0.00 1.52 -1.70; Co 0.00 -2.89 -1.69; Co 2.50 1.45 -1.69; Co -2.51 1.45 -1.69; Co 0.00 -1.46 -3.72; Co 1.26 0.74 -3.72; Co -1.27 0.74 -3.72"}}, "clean_surface": {"work_function_eV": {"RPBE": 4.82, "r²SCAN+rVV10": 5.2}, "top_layer's_d_band_centre_from_the_Fermi_level_eV": {"RPBE": {"Co": -1.34}}, "largest_Hirshfeld_moment_of_an_atom_muB": {"RPBE": 1.76, "r²SCAN+rVV10": 1.86}}, "free_atom": {"moment_muB": {"RPBE": 3.0, "r²SCAN+rVV10": 3.0}}, "run_times": ["r²SCAN+rVV10 relaxation of a bulk metal in the DFT code (1 atoms): 13 s on 8 vCPUs (AMD EPYC).", "r²SCAN+rVV10 relaxation of a clean slab (64 atoms): 470 s on 16 vCPUs (AMD EPYC).", "RPBE relaxation of a bulk metal in the DFT code (1 atoms): 6 s on 8 vCPUs (AMD EPYC).", "RPBE relaxation of a clean slab, 2 runs (64 atoms): 52 to 285 s each on 16 vCPUs (Intel Xeon).", "search for sites and paths on the learned potential PET-OMat-S v1.0.0 (65 atoms): 151 s on 8 vCPUs (Intel Xeon).", "RPBE single points that steer the search in the DFT code, 2 runs (65 atoms): 13 to 18 s each on one H100.", "search for sites and paths on the learned potential PET-OMat-S v1.0.0, corrected to the DFT points so far, 2 runs (65 atoms): 109 to 143 s each on 8 vCPUs (AMD EPYC, Intel Xeon).", "RPBE points that settle a minimum, and its search for lower states, in the DFT code, 2 runs (65 atoms): 30 to 31 s each on one H100.", "RPBE points that settle a saddle, and its search for lower states, in the DFT code (65 atoms): 33 s on one H100.", "RPBE single point of a clean slab, with the search for lower states, in the DFT code (64 atoms): 154 s on 16 vCPUs (AMD EPYC).", "RPBE states of a free atom in the DFT code (1 atoms): 17 s on 8 vCPUs (AMD EPYC).", "RPBE single points for the adatom's vibrations in the DFT code, 2 runs (65 atoms): 27 s each on one H100.", "r²SCAN+rVV10 single point of a clean slab, with the search for lower states, in the DFT code (64 atoms): 532 s on 16 vCPUs (Intel Xeon).", "r²SCAN+rVV10 states of a free atom in the DFT code (1 atoms): 64 s on 8 vCPUs (AMD EPYC).", "r²SCAN+rVV10 points that settle a minimum, and its search for lower states, in the DFT code, 2 runs (65 atoms): 41 to 53 s each on one H100.", "r²SCAN+rVV10 points that settle a saddle, and its search for lower states, in the DFT code (65 atoms): 69 s on one H100."]}